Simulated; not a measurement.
{"formula": "MgCrPaO6", "space_group": "C2", "property": "magnetic ground state among collinear orders", "method": {"name": "r²SCAN", "program": "dft", "known_error": "On insulators without a U in our tests, it told rightly whether a magnet has a net moment or is an antiferromagnet in 124 of 135, missed measured ordered moments by 0.4 μB on average, and gave an order to 9 of 22 that really have none. Its competing phases and elements may have used any of our builds. Put on one zero, their energies agreed within 0.13 meV per atom in nine of ten, but about one magnetic run in fifty ended in another state."}, "notes": ["The moments are spins alone, and a site's is that within a sphere whose radius is about 0.4 of its atom's shortest bond.", "A label such as O3 counts that element's sites, in the structure's order.", "The values with spin–orbit coupling rest on a further run, with no atom moved and the spins started along c. All the others leave it out.", "Few compounds of Pa have been made, so a missing competing phase is likelier than usual."], "caution": "Some of these results are doubtful; see the notes after them.", "values": {"magnetic_order": "ferromagnetic", "kind_of_order_is_decided_in_this_method": true, "net_moment_μB_per_formula_unit": 1.0, "magnetisation_T": 0.11, "site_moments_μB": {"Cr": 0.89, "O3": -0.1, "O1": 0.03}, "with_spin_orbit": {"sizes_of_spin_moments_μB": {"Cr": 0.89}, "net_spin_moment_μB_per_formula_unit": 1.0}, "without_it_on_the_same_k_points": {"sizes_of_spin_moments_μB": {"Cr": 0.89}, "net_spin_moment_μB_per_formula_unit": 1.0}, "list_of_orders_from_another_structure_or_filling": [{"order": "parallel spins", "energy_meV_per_magnetic_atom": 0}, {"order": "spins opposed in none of the Cr–Cr pairs at 4.79 Å, none at 4.96 Å and all at 5.10 Å", "energy_meV_per_magnetic_atom": 3.6}, {"order": "spins opposed in none of the Cr–Cr pairs at 4.79 Å, all at 4.96 Å and half at 5.10 Å", "energy_meV_per_magnetic_atom": 4.0}, {"order": "spins opposed in all of the Cr–Cr pairs at 4.79 Å, none at 4.96 Å and none at 5.10 Å", "energy_meV_per_magnetic_atom": 4.3}]}, "structure": {"cell": {"a": 4.957, "b": 8.924, "c": 4.788, "beta": 92.47}, "sites": [["Mg", "2a", 0, 0, 0], ["Cr", "2a", 0, 0.6593, 0], ["Pa", "2b", 0, 0.3417, 0.5], ["O", "4c", 0.1683, 0.5227, 0.2308], ["O", "4c", 0.1678, 0.8341, 0.2382], ["O", "4c", 0.2167, 0.1783, 0.2012]], "relaxed_in": "r²SCAN", "starting_structure": "a calculated one from the Alexandria database"}, "ground_state": {"method": "r²SCAN", "program": "dft", "energy_above_hull_meV_per_atom": 150}, "notes_on_the_results": {"notes": ["By their coarse meshes of k-points, the list's energies can be several meV off.", "The runs in the list of orders had another structure, spin state or filling of the orbitals than the ground state, so their energies don't measure the coupling of its spins.", "The crystal's relaxation began in space group P312 with 9 atoms in the primitive cell, and didn't keep that symmetry.", "This is the lowest state found from 19 collinear starts. The list's distances and energies, per Cr, are from rougher runs with fewer k-points, on one structure close to the final one. With the two compared states relaxed and with the full k-points, the best other state lies 3.6 meV per Cr higher. The list leaves out further states, from +6.7 up.", "The starting structure's symmetry leaves electrons in a partly filled degenerate level, so strains that split it were tried too, and led to this state.", "Parallel spins gain 142 meV per Cr on leaving the crystal's symmetry, under which the electrons share a degenerate level's orbitals equally. That comes from filling some of those orbitals rather than others, together with the distortion, and mostly from the filling if the atoms hardly move.", "Without a U, the gap in r²SCAN of a compound with moments on an open d shell can be several times too narrow."]}}